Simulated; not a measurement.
{"formula": "ZrTe", "space_group": "P-6m2", "property": "dilute substitutional solute", "of": {"solute": "Sr"}, "method": {"name": "r²SCAN supercell, relaxed in a fixed cell and corrected for its strain", "program": "dft", "known_error": "In pure non-magnetic metals, plain r²SCAN missed 22 measured heats of solution by 0.13 eV on average and up to 0.5, 32 changes of volume by 0.6 Å³ and up to 3.8, with transition metals' the worst, and 18 bindings with a vacancy by 0.07 eV and up to 0.2, and all three heats at saturation were 0.3 to 0.7 eV too high; no compound was checked."}, "notes": ["One atom of Sr took the place of one of Zr or Te in a supercell of 54 atoms that repeats every 11.4 Å, and the atoms were relaxed in the fixed cell. Each of two unlike sites was calculated.", "The values leave out spin–orbit coupling."], "caution": "Some of these results are doubtful; see the notes after them.", "values": {"replaces": "Zr", "heat_of_solution_from_its_element_eV": -0.3, "chemical_potential_of_the_replaced_atom_for_that_heat_from_its_element_eV": -0.74, "heat_of_solution_at_saturation_eV": 2.44, "change_of_volume_Å3_per_solute_atom": 18.6}, "structure": {"cell": {"a": 3.806, "c": 3.869}, "sites": [["Zr", "1a", 0, 0, 0], ["Te", "1d", "1/3", "2/3", 0.5]], "relaxed_in": "r²SCAN", "starting_structure": "a measured one from the Crystallography Open Database"}, "ground_state": {"method": "r²SCAN", "program": "dft", "energy_above_hull_meV_per_atom": 0, "magnetic_order": "none"}, "notes_on_the_results": {"notes": ["Its heat of solution on Zr is −0.30 eV, counted from fcc Sr (space group Fm-3m, ferromagnetic in r²SCAN, unlike the real metal; the moments lower that metal by about 8 meV per Sr atom), so dissolving it gives off heat. That is for the growth of the host that favours the solute most, with a chemical potential, counted from the element at 0 K, of −0.74 eV for Zr, in equilibrium with solid Zr₃Te₄ (structure by analogy). The heat would be 4.33 eV on Te, in the growth that favours each. So those differences needn't be site preferences. The Sr prefers the site of Zr to that of Te by 5.04 eV where the host is grown poorest in Zr, and the site of Zr to that of Te by 4.22 eV where it is poorest in Te. At saturation the heat on Zr is 2.44 eV, with chemical potentials, counted from the elements at 0 K, of −2.34 eV for Sr and −0.33 eV for Zr, in equilibrium with solid SrTe from the Materials Project. The higher the heat at saturation, the less dissolves.", "With the Sr on Zr, relaxing moves the nearest atoms: 6 Te by 0.11 Å outwards. The Sr stays on the site, and as nearest neighbours has 6 Te at 3.03 Å. By the cell's stress and the host's bulk modulus, each atom of Sr would swell the crystal by 18.6 Å³, or 77% of a mean atom's volume. For the fixed cell's strain, 0.05 eV has been taken off its energy there. For a large misfit, larger cells changed the heats by up to 0.2 eV in our three tests, and may change them by more. This state has no moments, and no run started with one on the solute.", "On Te the Sr would change the volume by +11.5 Å³, and has 6 Zr at 3.11 Å.", "No site between the atoms was calculated. Each cell was relaxed again after the Sr had been pushed 0.3 Å off its place, so that no symmetry could hold it. That gained no more than 0.02 eV. A lower form may still have been missed. Zero-point motion and the entropy of vibrations are left out.", "Only the neutral solute was calculated. The host's bands only touch or overlap slightly, so the real crystal may have a gap, and a charged solute may then cost less.", "The remaining notes are on the crystal's structure and ground state.", "The ground state's bands, in r²SCAN, touch or overlap only slightly, and that functional can close a real gap."]}, "run_times": {"this_property": ["Choice of a supercell: 4 s on 16 vCPUs (AMD EPYC).", "r²SCAN single point, 3 runs (2 atoms, 15×15×15 k-mesh): 7 to 9 s each on 4 vCPUs (AMD EPYC), summing to 25 s.", "r²SCAN single point, 4 runs (54 atoms): from 39 s to 91 s (both of those: 3×3×3 k-mesh, spin-polarised) on 16 vCPUs (AMD EPYC), summing to 4.5 min.", "r²SCAN relaxation in a fixed cell, 6 runs (54 atoms, 3×3×3 k-mesh): from 37 s (4 steps) to 3.2 min (6 steps) on 16 vCPUs (AMD EPYC), summing to 8.9 min.", "Together these used 3.6 vCPU-hours.", "Its runs, timed or not, include those on the perfect crystal, but not any shared ones behind its elements' energies and its competing phases."]}}